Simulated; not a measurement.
{"formula": "KCrSe2", "space_group": "R3m", "property": "relaxed structure and formation energy", "method": {"name": "r²SCAN", "program": "dft", "known_error": "On compounds other than oxides and halides in our tests, it missed measured formation enthalpies by 0.06 eV per atom and volumes by 1.6% on average. Its competing phases and elements may have used any of our builds. Put on one zero, their energies agreed within 0.13 meV per atom in nine of ten, but about one magnetic run in fifty ended in another state."}, "notes": ["A learned potential took the relaxation's first steps, and DFT finished it. No distortion of lower symmetry was looked for, except any that an order of spins or orbitals brings, so the crystal may be unstable against one.", "The hull is built from a list of measured and predicted phases of these elements, in the same method. Most of those were relaxed by a learned potential and then loosely by DFT, which in a few left the potential's cell as it was.", "In our tests the cohesive energies of 22 transition metals missed by 0.4 eV per atom on average, and a compound carries its elements' errors in proportion.", "A label such as Se1 counts that element's sites, in the structure's order.", "The formation energy is relative to bcc K, antiferromagnetic bcc Cr and trigonal Se.", "r²SCAN can choose the wrong magnetic order, or give one to a crystal that really has none."], "caution": "Some of these results are doubtful; see the notes after them.", "values": {"formation_energy_eV_per_atom": -1.12, "energy_above_hull_meV_per_atom": 7, "cohesive_energy_eV_per_atom": 3.47, "band_gap_eV": 1.23, "gap_is_direct": false, "least_direct_gap_eV": 1.54, "density_g_per_cm3": 4.38, "volume_Å3_per_atom": 23.6, "magnetic_order": "ferromagnetic", "kind_of_order_is_decided_in_this_method": false, "net_moment_μB_per_formula_unit": 3.0, "dimensions_of_bonding": 3, "is_polar": true, "nearest_neighbours_Å": {"Cr–Se": 2.58, "K–Se": 3.23}, "neighbours": {"K": "6 Se (3 at 3.23 and 3 at 3.27 Å) [distorted KSe₆ trigonal prism]", "Cr": "6 Se (3 at 2.58 and 3 at 2.59 Å) [CrSe₆ octahedron, angles 85 to 96°]", "Se1": "3 Cr at 2.58 Å and 3 K at 3.23 Å", "Se2": "3 Cr at 2.59 Å and 3 K at 3.27 Å"}, "shortest_distances_of_other_pairs_Å": {"K–Cr": 3.77, "K–K": 3.82, "Cr–Cr": 3.82}, "lowest_mixture_of_other_formulas": [{"formula": "KCr3Se5", "space_group": "C2/m", "share_of_atoms": 0.75, "formation_energy_eV_per_atom": -0.996, "structure_is_by_analogy": true}, {"formula": "K2Se", "space_group": "Fm-3m", "share_of_atoms": 0.25, "formation_energy_eV_per_atom": -1.299, "structure_is_from": "the Materials Project"}], "energy_above_that_mixture_meV_per_atom": -48}, "measured": ["Measured on KCrSe2 (R-3m): saturation moment per atom 0.6825 μB (in a saturating field, 2 K, vibrating-sample magnetometry)."], "structure": {"cell": {"a": 3.821, "c": 22.399}, "sites": [["K", "3a", 0, 0, 0], ["Cr", "3a", 0, 0, 0.1682], ["Se", "3a", 0, 0, 0.5613], ["Se", "3a", 0, 0, 0.7746]], "relaxed_in": "r²SCAN", "before_relaxation": {"source": "a calculated one, made by putting other elements into a structure from the Materials Project or the Crystallography Open Database and relaxing it with the learned potential PET-OMat", "space_group": "R3m", "cell": {"a": 3.855, "c": 22.415}, "sites": [["K", "3a", 0, 0, 0], ["Cr", "3a", 0, 0, 0.1684], ["Se", "3a", 0, 0, 0.5603], ["Se", "3a", 0, 0, 0.7757]]}}, "notes_on_the_results": {"notes": ["Through its 6 Se, Cr shares edges with 6 Cr. That count leaves out K.", "The crystal lies 7 meV per atom above another structure of this formula, one built by analogy with a form of NaCrSe₂, in space group R-3m. That structure has a formation energy of −1.127 eV per atom and 23.6 Å³ per atom, and is listed with 4 atoms in its primitive cell. On its own mesh of k-points, that structure's gap is 1.3 eV in r²SCAN (a full calculation may find another magnetic order, and a gap that differs by about 1 eV).", "The relaxed crystal is itself among the listed phases, one built by analogy with a form of RbCrSe₂.", "The magnetic order is undecided, since the lowest states are too close to rank with confidence.", "The gap depends on the order: in r²SCAN and on the same k-points, another state, with opposed spins and no net moment, has a gap that is 0.15 eV wider.", "The band gap is indirect, from the zone-boundary point k = (0, 0, 1.5) to a point near k = (0, 0.25, 1). Both edges of the gap belong to the majority spin. The least direct gap within one spin lies at a point near k = (0, 0.21, 0.92). Here k is in the reciprocal axes of the conventional cell.", "Without a U, the gap in r²SCAN of a compound with moments on an open d shell can be several times too narrow."]}, "run_times": {"relaxation_and_ground_state": ["r²SCAN single point, 12 runs: from 5 s (4 atoms, 100 k-points, light settings) to 26 s (8 atoms, 200 k-points, spin-polarised) on 4 vCPUs (Intel Xeon), summing to 2.3 min.", "r²SCAN single point (16 atoms, 64 k-points, spin-polarised, light settings): 19 s on 16 vCPUs (Intel Xeon).", "r²SCAN relaxation (4 atoms, 100 k-points, spin-polarised, 5 steps): 13 s on 4 vCPUs (Intel Xeon).", "r²SCAN single point with band energies, 3 runs (4 atoms, 400 k-points, spin-polarised): from 18 s (bands at 12 k-points) to 30 s (bands at 81 k-points) on 4 vCPUs (Intel Xeon), summing to 72 s.", "Together these used 20 vCPU-minutes."]}}